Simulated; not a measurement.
{"formula": "AsTeSe", "space_group": "C2/m", "property": "point defect", "of": {"defect": "Se vacancy"}, "method": {"name": "r²SCAN+rVV10 supercell at one k-point, searched from several starting structures in PBEsol, corrected for its size, and set against HSE06's band edges", "program": "VASP 6.6.1, with our DFT code for the band edges and the permittivity, and pydefect 0.10.1 for the correction", "known_error": "Seven anion vacancies' levels were 0.6 eV from measured ones on average; formation energies were 0.5 eV off for Schottky and Frenkel pairs, nearly all in halides, and a like calculation of neutral oxygen vacancies was 0.8 eV off."}, "notes": ["The remaining notes are on the crystal's structure and ground state.", "The ground state's two gaps alone don't show whether spin–orbit coupling has inverted the bands.", "With spin–orbit coupling a gap in r²SCAN+rVV10 is usually too narrow, unless the bands are inverted, so it needn't be nearer the real one than the gap without."], "caution": "Some of these results are doubtful; see the notes after them.", "values": {"stable_charges": null, "transition_levels": null, "formation_energy_with_fermi_level_at_valence_band_top_eV": null, "formation_energy_with_fermi_level_in_mid_gap_eV": null}, "structure": {"cell": {"a": 11.079, "b": 3.993, "c": 7.98, "beta": 106.28}, "sites": [["As", "4i", 0.1272, 0, 0.3415], ["Te", "4i", 0.373, 0, 0.9167], ["Se", "4i", 0.3496, 0, 0.4028]], "relaxed_in": "r²SCAN+rVV10", "starting_structure": "a calculated one from the Alexandria database"}, "ground_state": {"method": "r²SCAN+rVV10", "program": "our DFT code", "energy_above_hull_meV_per_atom": 38, "magnetic_order": "none"}, "notes_on_the_results": {"notes": ["Charges from +2 to −2 were calculated, in a supercell of 48 atoms whose images lie 11.3 Å apart. There, at one mean-value k-point, away from Γ, VASP relaxed 15 defect structures with PBEsol, and then, with r²SCAN+rVV10, the best at each charge that the defect held. A relaxation stops, often at its first step in the second functional, once it is predicted to gain under 4 meV more in the first or 8 meV in the second, and that gain is counted. One that runs out of steps may have up to 50 meV left. The size correction (after Kumagai and Oba) uses a static permittivity taken as 8 to over 200 by axis. In our DFT code's perturbation theory with r²SCAN a polar vibration is imaginary, at 49i cm⁻¹, perhaps only for want of k-points, and that vibration is taken as real and very soft. That functional gives this crystal a direct gap of only 0.35 eV, so the permittivity is a rough one, from a coarse k-mesh that avoids the points of high symmetry.", "The band edges are HSE06's, by our DFT code, 0.7 eV apart. Aligned by the mean electrostatic potential, HSE06's valence-band top lies 0.13 eV below r²SCAN+rVV10's, and its conduction-band bottom 0.21 eV above r²SCAN+rVV10's, whose gap is 0.31 eV with the supercell's settings. These values leave out spin–orbit coupling, which narrows the ground state's gap by 0.18 eV. Unless it is said below, a deep level stays put while those edges move, so its depth changes by that edge's shift.", "The defect's levels aren't settled, since at a charge of −2 the whole cell rearranged. Started from the same rearrangement, the perfect supercell gains nothing that matters in PBEsol, so the rearrangement is the defect's own, and reaches too far for this cell.", "The study goes on without counting those runs of the defect, so none of the numbers below is settled. That leaves no calculated state at a charge of −2, though one there may be stable. It may lie far lower, so any formation energy below may be far too high, and any charge beyond those that were calculated is a guess. The states that are counted give no level in the gap.", "At a charge of 0, its 3 nearest As (at first 2.37 to 2.81 Å away) move by up to 0.3 Å outwards and 0.6 Å inwards, and two As have formed a bond of 2.70 Å.", "Formation energy, not settled: 0.98 eV with the Fermi level in mid-gap (0.98 eV at the valence-band top and 0.98 eV at the conduction-band bottom), under the conditions of growth that favour the defect most, with a chemical potential, counted from the element at 0 K, of −0.22 eV for Se, in equilibrium with elemental Te, solid As₂Se₃ from the Materials Project and solid As₂Te₃ from the Materials Project. These energies put the crystal 38 meV per atom above its competing phases of other formulas, so it is taken as level with them, which narrows the chemical potentials' range or fixes them.", "These further numbers aren't settled. A state at a charge of −2 isn't counted, since the whole cell rearranged. If it is counted, then by r²SCAN+rVV10's own states, at +2, +1, 0 and −2, (0/−2) lies 0.26 eV above the valence-band top. The formation energy in mid-gap is then 0.86 eV, under the conditions of growth that favour the defect most.", "The remaining notes are on the crystal's structure and ground state.", "In r²SCAN+rVV10, a gap as narrow as this crystal's is often half the real one, or less."]}, "run_times": {"this_property": ["Our DFT code, r²SCAN single point, 2 runs (6 atoms): 4 s (60 k-points) and 37 s (240 k-points) on 4 vCPUs.", "Our DFT code, r²SCAN single point with band energies, 4 runs (6 atoms): from 5 s (144 k-points, bands at 33 k-points) to 17 s (144 k-points, bands at 20 k-points) on 4 vCPUs, summing to 43 s.", "Our DFT code, HSE06 single point with band energies, 2 runs (6 atoms, 108 k-points): 50 s (bands at 1 k-point) and 99 s (bands at 3 k-points) on 16 vCPUs.", "Our DFT code, r²SCAN DFPT permittivity and Born charges with their ground state (6 atoms, 60 k-points): 5.1 min on 4 vCPUs (Intel Xeon Platinum 8488C).", "Our DFT code, r²SCAN DFPT Γ-point phonons with their ground state (6 atoms, 60 k-points): 13 min on 4 vCPUs (Intel Xeon 6975P-C).", "pydefect, finite-size charge corrections, 15 runs: 3 to 4 s each on 4 vCPUs (AMD EPYC), summing to 50 s.", "Its runs, timed or not, include those on the perfect crystal, and any on an element, but not those behind its hull of competing phases."]}}